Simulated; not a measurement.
{"film": "amorphous In–Ga–Zn oxide (In:Ga:Zn = 1:2:1)", "defect": "one H in an oxygen vacancy", "method": "Plane-wave PAW DFT in VASP 6.6.1, with the potentials In_d, Ga_d_GW, Zn, O and H, at 450 eV, in a periodic amorphous cell of about 72 metal atoms, made self-consistent at the one k-point (¼, ¼, ¼). Each run begins with a rough one in PBEsol, which in a charged cell gives a BRMIX warning, as it starts from neutral atoms. Every run is a single point at a structure that r²SCAN relaxed in our DFT code, in a cell that a learned potential had quenched. A defect's structure is a minimum from a search about one site. It needn't be the lowest there, nor its charge the stable one. The cell has one defect for about 100 O, and a uniform background cancels any charge. Its O are matched to the perfect film's by the least movement, which also names any vacant site, and a distance from the defect is from the nearest of that site and its H. r²SCAN and LAK are meta-GGAs, and HSE06 is a screened hybrid. A hyperfine coupling, as ESR or ENDOR sees it, is between the cell's one unpaired electron and a nucleus, with the atoms at rest, scalar relativity and no spin–orbit coupling. It has an isotropic (Fermi contact) part and a dipolar one, and its principal values include both. The core's polarisation is included for O, and left out for the metals. The nuclear g-factors are 5.586 for ¹H, −0.758 for ¹⁷O, 1.231 for ¹¹⁵In, 1.344 for ⁶⁹Ga and 0.350 for ⁶⁷Zn, from PySCF's table. An atom's spin is that within its own sphere, so the atoms' spins add up to less than one, and H's small sphere holds only about 37% of a neutral H atom's. The spread is the share of the atoms over which the spin lies, by the participation ratio of their spins' sizes. The pattern's standard deviation is that in field of all the ESR lines together, resolved splittings included, from the couplings of all the cell's In, Ga and H, taken as those isotopes, over all directions, at a g of 2 and in a much greater field. It isn't one line's width, and where one nucleus gives most of it, ESR may see separate lines. In, Ga and Zn count as bonded to O within 2.65, 2.35 and 2.5 Å, and to H within 2.45, 2.2 and 2.25, and H to O within 1.3.", "film's_making": "The film is modelled by 8 cubic, periodic and stoichiometric cells of 171 atoms, with no surface and no hydrogen of their own. A learned potential cooled each from a melt, at 10 K/ps from 1,900 to 700 K, at no pressure. r²SCAN relaxed the cells to zero pressure, though a cube keeps a shear stress of about 1 GPa, and aged them: it put a vacancy (neutral, and +2) or a proton at each O, or a hydride beside each metal atom, relaxed, undid that and relaxed again, and kept any form that was over 0.04 eV lower with no O–O or metal–metal bond. A wider search can still find lower ones. A sputtered or ALD film isn't made so, and its structure may differ.", "known_errors": "Such a form is almost never the stable one, and many sites have none. Of about 2,100, 99% lay over the mean of the two neighbouring charges in HSE06, and a neutral H atom by 1.7 to 3.2 eV. In eight small radicals in r²SCAN, each element's largest principal values were on average within 3% of those of PySCF with all electrons. In another, whose spin lies in a p orbital of O, r²SCAN's isotropic part there was 50% too large, and HSE06's 4%. At a Zn with spin in its d shell, the core's term that is left out can exceed the isotropic coupling. In six defects' cells in r²SCAN, four k-points moved the largest isotropic coupling by at most 3%, though in three the gap closed, so a larger cell, which wasn't tried, might not hold the electron so. LAK's and HSE06's values are at r²SCAN's structure, and would differ at their own. No second code has repeated a film.", "lab_check": "Against the largest principal values at ten nuclei, of interstitial Zn in ZnSe, H in CaF₂, muonium in MgO and the radicals ZnH, GaO and InO, HSE06's median miss was 5%, with eight within 30%, which passes our bars of 15% and three quarters. r²SCAN's was 5%, and LAK's 6%. But the only Ga and In among them, in GaO and InO, were 46 and 68% too small in HSE06, 30 and 44% in r²SCAN, and 10 and 12% in LAK. We found no measured coupling of a vacancy, or in a film.", "series": "Hyperfine couplings: single H atoms in oxygen vacancies in amorphous In–Ga–Zn oxide (In:Ga:Zn = 1:2:1)", "cell": {"name": "cell 7, site 97", "atoms_with_no_defect": "In18 Ga36 Zn18 O99", "side_Å": 12.81, "film's_density_g/cm³": 5.66}, "charge": "0", "hydrogen_is": "H on metal", "metals_about_the_vacant_site_in_the_perfect_film": "InGa2", "atoms_within_4_Å_of_the_defect_or_described_below,_by_their_numbers_in_this_cell,_xyz_in_Å": "the vacant site: 3.21 1.34 -1.62; H 170: 0.00 0.00 0.00; In 13: 3.36 -0.05 -1.18; In 5: 0.63 -1.66 -0.21; O 117: 1.84 1.50 -0.42; Ga 53: 4.22 2.10 -2.94; Ga 26: 0.44 1.03 -1.68; Zn 65: -1.21 -0.04 1.64; Zn 61: 2.68 3.32 -0.62; O 112: -2.35 -0.31 0.02; O 150: -1.11 2.12 -0.80; O 128: 3.73 3.74 -2.16; O 76: 1.44 -0.66 -2.06; O 94: 0.24 -1.36 2.29; Ga 47: 0.87 2.28 1.19; O 96: 3.19 1.68 -4.33; O 104: -0.87 1.92 1.77; O 95: -1.12 0.47 -2.65; O 160: 2.69 -1.02 0.54; Ga 48: -2.52 0.97 -1.31; O 91: 0.69 2.51 -2.83; Zn 62: 2.00 -0.33 2.38; O 134: 3.96 -1.54 -2.71; O 107: -0.86 -2.90 -0.99; O 157: 5.98 2.39 -3.02; O 135: 6.27 0.98 -0.36; O 72: 3.84 3.49 0.96; O 144: 1.89 1.65 2.55; In 1: -2.81 -2.14 -0.90; Ga 21: -2.30 2.77 0.85; Zn 57: 5.81 3.97 -1.77; Zn 54: 1.35 1.76 -4.85; O 75: 1.54 -3.42 0.38; O 103: 1.00 3.89 0.29; In 4: 2.08 -1.65 -3.90; In 14: -6.10 3.72 -4.52", "about_this_form": ["A wider search in r²SCAN has since found a lower form at this site and charge."], "electrons": "one more than O²⁻, OH⁻, H⁻ and H₂ need", "spin's_spread": {"r²SCAN": 0.051, "LAK": 0.048, "HSE06": 0.044}, "atom_with_the_most_spin_in_its_sphere": {"r²SCAN": "In 13", "LAK": "In 13", "HSE06": "In 13"}, "nuclei,_which_are_any_H_and_the_atoms_with_the_most_spin_or_contact_density": [{"nucleus": "¹H of atom 170", "neighbours_(and_how_many_O_each_metal_has)": "In at 1.79 Å (5 O), Ga at 2.02 Å (5 O), Zn at 2.04 Å (4 O); nearest O at 2.37 and 2.41 Å", "spin_in_s,_p_and_d": {"r²SCAN": "0.006 0.000 0.000", "LAK": "0.005 0.000 0.000", "HSE06": "0.005 0.000 0.000"}, "isotropic_coupling_MHz": {"r²SCAN": 24.1, "LAK": 18.5, "HSE06": 18.0}, "principal_values_MHz": {"r²SCAN": [23.2, 23.5, 25.7], "LAK": [17.5, 17.8, 20.1], "HSE06": [17.0, 17.3, 19.6]}}, {"nucleus": "¹¹⁵In of atom 13", "neighbours": "O at 2.08, 2.20, 2.23 and 2.31 Å; nearest metal Ga at 2.91 Å", "from_the_defect_Å": 1.47, "in_the_perfect_film": "O at 2.16, 2.16, 2.19, 2.24, 2.32 and 2.50 Å; nearest metal Zn at 2.99 Å", "moved_from_there_Å": 1.04, "spin_in_s,_p_and_d": {"r²SCAN": "0.098 0.074 0.007", "LAK": "0.107 0.084 0.003", "HSE06": "0.116 0.076 0.008"}, "isotropic_coupling_MHz": {"r²SCAN": 3006, "LAK": 3018, "HSE06": 3242}, "principal_values_MHz": {"r²SCAN": [2925, 2931, 3162], "LAK": [2929, 2939, 3185], "HSE06": [3152, 3161, 3412]}}, {"nucleus": "⁶⁹Ga of atom 53", "neighbours": "O at 1.78, 1.79 and 1.89 Å; nearest metal Zn at 2.73 Å", "from_the_defect_Å": 1.83, "in_the_perfect_film": "O at 1.78, 1.81, 1.89 and 1.90 Å; nearest metal Zn at 2.73 Å", "moved_from_there_Å": 0.32, "spin_in_s,_p_and_d": {"r²SCAN": "0.025 0.063 0.017", "LAK": "0.025 0.063 0.017", "HSE06": "0.026 0.066 0.017"}, "isotropic_coupling_MHz": {"r²SCAN": 442, "LAK": 444, "HSE06": 451}, "principal_values_MHz": {"r²SCAN": [392, 398, 535], "LAK": [390, 395, 546], "HSE06": [400, 406, 546]}}, {"nucleus": "¹⁷O of atom 134", "neighbours_(and_how_many_O_each_metal_has)": "Ga at 1.92 Å (4 O), In at 2.23 Å (4 O), In at 2.23 Å (6 O)", "from_the_defect_Å": 3.18, "in_the_perfect_film": "Ga at 2.01 Å (5 O), Ga at 2.15 Å (5 O), In at 2.16 Å (6 O), In at 2.34 Å (6 O)", "moved_from_there_Å": 0.24, "spin_in_s,_p_and_d": {"r²SCAN": "0.004 0.086 0.000", "LAK": "0.005 0.086 0.000", "HSE06": "0.005 0.086 0.000"}, "isotropic_coupling_MHz": {"r²SCAN": -36.2, "LAK": -40.1, "HSE06": -35.9}, "principal_values_MHz": {"r²SCAN": [-19.6, -19.9, -69.2], "LAK": [-24.3, -24.9, -71.0], "HSE06": [-19.0, -19.2, -69.4]}}, {"nucleus": "¹⁷O of atom 117", "neighbours_(and_how_many_O_each_metal_has)": "Ga at 1.94 Å (5 O), Zn at 2.02 Å (4 O), Ga at 2.03 Å (4 O), In at 2.31 Å (4 O)", "from_the_defect_Å": 1.83, "in_the_perfect_film": "Ga at 1.85 Å (5 O), Ga at 1.86 Å (4 O), In at 2.22 Å (7 O)", "moved_from_there_Å": 1.37, "spin_in_s,_p_and_d": {"r²SCAN": "0.005 0.071 0.000", "LAK": "0.005 0.070 0.000", "HSE06": "0.005 0.070 0.000"}, "isotropic_coupling_MHz": {"r²SCAN": -41.0, "LAK": -45.6, "HSE06": -41.9}, "principal_values_MHz": {"r²SCAN": [-27.3, -27.4, -68.2], "LAK": [-32.9, -33.1, -70.9], "HSE06": [-28.1, -28.3, -69.4]}}, {"nucleus": "¹¹⁵In of atom 14", "neighbours": "O at 2.13, 2.15, 2.16, 2.19, 2.20 and 2.26 Å; nearest metal Zn at 2.90 Å", "from_the_defect_Å": 5.13, "in_the_perfect_film": "O at 2.11, 2.13, 2.14, 2.18, 2.21 and 2.38 Å; nearest metal Zn at 2.90 Å", "moved_from_there_Å": 0.04, "spin_in_s,_p_and_d": {"r²SCAN": "0.001 0.001 0.001", "LAK": "0.002 0.002 0.001", "HSE06": "0.001 0.001 0.001"}, "isotropic_coupling_MHz": {"r²SCAN": 42.1, "LAK": 40.4, "HSE06": 38.3}, "principal_values_MHz": {"r²SCAN": [39.5, 39.7, 47.1], "LAK": [37.6, 37.7, 45.8], "HSE06": [35.9, 35.9, 43.1]}}, {"nucleus": "¹¹⁵In of atom 4", "neighbours": "O at 2.18, 2.19, 2.19, 2.22, 2.23 and 2.23 Å; nearest metal Ga at 3.12 Å", "from_the_defect_Å": 3.92, "in_the_perfect_film": "O at 2.06, 2.18, 2.19, 2.23, 2.27 and 2.34 Å; nearest metal Zn at 2.98 Å", "moved_from_there_Å": 0.11, "spin_in_s,_p_and_d": {"r²SCAN": "-0.001 -0.001 0.000", "LAK": "-0.001 -0.001 0.000", "HSE06": "-0.001 -0.001 0.000"}, "isotropic_coupling_MHz": {"r²SCAN": -30.5, "LAK": -30.1, "HSE06": -27.8}, "principal_values_MHz": {"r²SCAN": [-30.2, -30.5, -31.0], "LAK": [-29.6, -29.9, -30.6], "HSE06": [-27.6, -27.7, -28.2]}}], "ESR_pattern's_standard_deviation_mT": {"whole": {"r²SCAN": 309.3, "LAK": 310.5, "HSE06": 333.4}, "without_the_nucleus_that_adds_most": {"r²SCAN": 18.8, "LAK": 18.8, "HSE06": 19.1}}, "run_times": ["r²SCAN single point with spin, and hyperfine couplings, in VASP (171 atoms): 1,254 s on 16 vCPUs (Intel Xeon).", "LAK single point with spin, and hyperfine couplings, in VASP (171 atoms): 3,163 s on 16 vCPUs (Intel Xeon).", "HSE06 single point with spin, and hyperfine couplings, in VASP (171 atoms): 4,176 s on 32 vCPUs (AMD EPYC)."]}